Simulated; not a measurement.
{"formula": "Cs2CoFeS4", "space_group": "Fddd", "property": "electric field gradients and quadrupole couplings", "method": {"name": "r²SCAN+rVV10", "program": "dft", "known_error": "In our tests on 74 crystals, none a known magnet or with a U, 83 quadrupole couplings lay typically 10% from the measured ones, but small ones can be far off, and in four salts with nearly degenerate d orbitals Fe's Mössbauer splittings were mostly 1.6 to 3 times too large."}, "notes": ["The gradients are for atoms at rest. Vzz is the tensor's principal value of largest size. A coupling is the size of eQVzz/h, for the isotope's tabulated quadrupole moment Q (Stone, IAEA, INDC(NDS)-0833, 2021).", "The gradients are those of the magnetic state, whose order, uneven filling of the orbitals or slight distortion can give a site a gradient or an asymmetry that the structure's symmetry forbids. Where it makes a site's atoms differ, the largest is given. An NQR line leaves out the hyperfine field of that order, which would split it.", "The remaining notes are on the crystal's structure and ground state.", "Without a U, r²SCAN+rVV10 can turn an insulating sulfide or selenide with moments into a metal, as r²SCAN did GaV₄S₈ in our tests, though most such metals had no gap in HSE06 either.", "r²SCAN+rVV10 can give a metal moments that are too large, or that the real one lacks, and can choose the wrong order."], "caution": "Some of these results are doubtful; see the notes after them.", "structure": {"origin_choice": 2, "cell": {"a": 5.474, "b": 13.691, "c": 24.159}, "sites": [["Cs", "16g", 0.125, 0.125, 0.4483], ["Co", "8a", 0.125, 0.125, 0.125], ["Fe", "8b", 0.125, 0.125, 0.625], ["S", "32h", 0.1273, 0.2842, 0.9252]], "relaxed_in": "r²SCAN+rVV10", "starting_structure": "a calculated one from the Alexandria database"}, "values": {"sites": {"Cs": {"Vzz_1e21_V_per_m2": -3.69, "asymmetry": 0.99, "isotope": "133Cs", "quadrupole_coupling_size_MHz": 0.306, "highest_NQR_line_MHz": 0.059}, "Co": {"Vzz_1e21_V_per_m2": 10.5, "asymmetry": 0.45, "Vzz_axis": "along b", "isotope": "59Co", "quadrupole_coupling_size_MHz": 107, "highest_NQR_line_MHz": 22.4}, "Fe": {"Vzz_1e21_V_per_m2": -2.09, "asymmetry": 0.92}, "S": {"Vzz_1e21_V_per_m2": -4.68, "asymmetry": 0.35, "isotope": "33S", "quadrupole_coupling_size_MHz": 7.85, "highest_NQR_line_MHz": 4.0}}}, "ground_state": {"method": "r²SCAN+rVV10", "program": "dft", "energy_above_hull_meV_per_atom": 13, "magnetic_order": "ferrimagnetic", "kind_of_order_is_decided_in_this_method": false}, "notes_on_the_results": {"notes": ["By Löwdin's projections, Co's d orbitals hold 7.49 electrons, and dxy + dx²−y² − (dxz + dyz)/2 − dz² is +0.34, with z along the axis of Vzz. These counts move charge from anions to cations, so they compare only between sites with like neighbours, and to about 0.03 electron. A positive imbalance makes Vzz more positive, but uneven p orbitals, which aren't counted, often outweigh it.", "At Cs, Fe and S, a coarser mesh of k-points may change the gradient by up to a quarter, or by 0.04 × 10²¹ V/m² where it is small.", "Where the asymmetry is near 1, Vzz's sign and axis say little.", "The remaining notes are on the crystal's structure and ground state.", "The magnetic order is undecided, since the lowest states are too close to rank with confidence."]}, "run_times": {"this_property": ["r²SCAN+rVV10 single point with electric field gradients, 2 runs (16 atoms, spin-polarised): 2.3 min (225 k-points) and 4.2 min (540 k-points) on 16 vCPUs (Intel Xeon).", "r²SCAN+rVV10 single point (16 atoms, 225 k-points, spin-polarised): 2.5 min on 16 vCPUs (Intel Xeon).", "Together these used 2.4 vCPU-hours."]}}